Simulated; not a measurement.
{"material": "Im-3m Mo(110) on Pm-3m ScPt₃(110)", "family": "joints between two conductors", "design": {"substrate": "ScPt3", "film": "Mo", "fit": 1}, "method": "One abrupt interface between two stoichiometric slabs in vacuum, at 0 K, with the film strained to the substrate. Indices are on the axes of each space group's standard setting. Each crystal was relaxed beforehand in r²SCAN+rVV10 in VASP. The learned potential PET-MAD ranked its faces and endings, and with D3 chose the arrangement, and but for magnetic metals and some other magnets set the film's thinning and inner displacements and each slab's far face, which DFT holds as they are. r²SCAN+rVV10 in our DFT code (PAW, 480 eV, dipole correction) relaxed up to 6 Å on each side of the interface, and the same atoms of each slab alone, for up to three pairs of endings. The values are those of the pair with the highest work of separation less the cost of its two cuts, which is the potential's less what the bare slabs gain in DFT.", "check_against_measurements": {"summary": "The works were compared with published values for 30 pairs. The 6 pairs of solid elements, whose values rest on estimated surface energies, were 0.27 J/m² off (root mean square), but the 24 of a metal on a carbide, nitride or boride, mostly measured as liquid drops and then raised by 28% (the median by which the solid metals' calculated surface energies exceed their liquids' measured surface tensions), were 1.3 J/m² too high on average, and their differences hardly beat predicting none (1.15 against 1.26 J/m²). The work functions of 41 faces, nearly all of elements, were 0.31 eV off, and 0.11 eV too low on average. Works between other compounds, and the distance, are unchecked. About a fifth of the library was added after this comparison: most of its magnets, ordered alloys and semimetals, every crystal of over 24 atoms, and those with Pr, Nd or a noble gas.", "properties": {"work of separation": {"bar": "missed, with an error in a change of 1.18 J/m², against a bar of 0.45 and 1.44 for predicting no change", "least_change_taken_as_resolved": "1.45 J/m²"}, "contact potential": {"bar": "missed, with an error in a change of 0.41 eV, against a bar of 0.30 and 0.82 for predicting no change", "least_change_taken_as_resolved": "0.45 eV"}}}, "warnings": ["Nothing tests whether the two crystals would react, or whether this interface could be grown. Other faces, endings or oxygen contents can give very different values."], "substrate": {"formula": "ScPt3", "space_group": "Pm-3m", "lattice_lengths_A": [3.973, 3.973, 3.973], "face": "(110)", "cells_in_the_ending": 1, "outer_planes_before_relaxing": "Pt₂, ScPt at 1.4 Å, Pt₂ at 2.8 Å", "bare_work_function_eV": 4.84}, "film": {"formula": "Mo", "space_group": "Im-3m", "lattice_lengths_A": [3.149, 3.149, 3.149], "face": "(110)", "cells_in_the_ending": 1, "outer_planes_before_relaxing": "Mo, Mo at 2.2 Å", "note": "The lattice lengths are the unstrained crystal's, and the bare levels the strained film's.", "bare_work_function_eV": 4.53}, "fit": "6 cells of Mo(110) on 2 of ScPt₃(110), with [1-1-1] along [1-10], in 44.7 Å² and 76 atoms; the film is strained by +3.0% and +3.0% in the plane and −2.3% along its normal", "values": {"work_of_separation_J_per_m2": 4.99, "shortest_distance_across_A": 2.56, "contact_potential_eV": -0.3}, "standard_errors": {}, "definitions": {"work_of_separation_J_per_m2": "The energy to part the interface into two relaxed slabs, with the film still strained.", "shortest_distance_across_A": "The shortest distance between an atom of the substrate and one of the film.", "contact_potential_eV": "The film's work function less the substrate's, on the bare faces that join."}, "search": ["the learned potential PET-MAD, with D3's dispersion, relaxed 32 placings of 2 pairs of endings, and has a work of separation of 5.11 J/m² for this one", "ScPt₃ ends, before relaxing and in one cell of its face, in Pt₂, ScPt at 1.4 Å, Pt₂ at 2.8 Å"], "other_endings": [], "bonding": "shortest distance across 2.56 Å (Mo–Pt, the film's atom first); contacts within 1.17 times their covalent radii and 0.7 Å of both atoms' shortest: Mo–Pt 26.9 per nm² at 2.56–2.77 Å", "structure": {"cell_A": [[0.0, 5.619, 0.0], [-7.947, 0.0, 0.0], [0.0, 0.0, 38.4]], "symbols": "Sc Pt Pt Pt Sc Pt Pt Pt Sc Pt Pt Pt Sc Pt Pt Pt Sc Pt Pt Pt Sc Pt Pt Pt Sc Pt Pt Pt Sc Pt Pt Pt Sc Pt Pt Pt Sc Pt Pt Pt Mo Mo Mo Mo Mo Mo Mo Mo Mo Mo Mo Mo Mo Mo Mo Mo Mo Mo Mo Mo Mo Mo Mo Mo Mo Mo Mo Mo Mo Mo Mo Mo Mo Mo Mo Mo", "substrate_atoms": 40, "positions_from_the_learned_potential_A": [[-3.97, 2.81, 6.6], [-3.97, 5.62, 6.69], [-1.99, 4.19, 7.81], [-1.99, 1.43, 7.81], [-3.98, 0.0, 9.33], [-3.97, 2.81, 9.28], [-1.99, 1.41, 10.71], [-1.99, 4.21, 10.71], [-3.97, 2.81, 12.1], [-3.97, 0.0, 12.1], [-1.99, 4.21, 13.51], [-1.99, 1.4, 13.51], [-3.97, 5.62, 14.92], [-3.97, 2.81, 14.92], [-2.0, 1.4, 16.3], [-2.0, 4.19, 16.29], [-3.97, 2.81, 17.79], [-3.97, 5.62, 17.72], [-1.91, 4.07, 19.03], [-1.94, 1.19, 19.06], [-0.0, 2.81, 6.6], [-7.94, 5.62, 6.69], [-5.96, 4.19, 7.81], [-5.96, 1.43, 7.81], [-0.0, 0.0, 9.33], [-7.95, 2.81, 9.28], [-5.96, 1.41, 10.71], [-5.96, 4.21, 10.71], [0.0, 2.81, 12.1], [0.0, 0.0, 12.1], [-5.96, 4.21, 13.51], [-5.96, 1.4, 13.51], [-7.95, 5.61, 14.9], [-7.95, 2.81, 14.9], [-5.94, 1.42, 16.29], [-5.94, 4.21, 16.3], [-0.0, 2.81, 17.67], [-7.95, 5.62, 17.62], [-6.01, 4.43, 19.06], [-6.03, 1.55, 19.03], [-3.97, 1.39, 31.8], [-2.65, 2.33, 29.76], [-3.97, 1.4, 27.57], [-2.63, 2.33, 25.41], [-3.98, 1.4, 23.3], [-2.7, 2.45, 21.17], [-6.62, 2.33, 31.8], [-5.3, 3.27, 29.76], [-6.62, 2.33, 27.57], [-5.31, 3.27, 25.41], [-6.62, 2.31, 23.21], [-5.24, 3.16, 21.16], [-1.32, 3.27, 31.8], [-7.94, 4.21, 29.76], [-1.32, 3.27, 27.57], [-0.0, 4.21, 25.41], [-1.32, 3.29, 23.21], [-7.93, 4.09, 21.01], [-3.97, 4.2, 31.8], [-2.65, 5.14, 29.76], [-3.97, 4.21, 27.57], [-2.64, 5.14, 25.42], [-3.97, 4.21, 23.3], [-2.71, 5.24, 21.19], [-6.62, 5.14, 31.8], [-5.3, 0.46, 29.76], [-6.62, 5.14, 27.57], [-5.31, 0.46, 25.42], [-6.63, 5.13, 23.18], [-5.23, 0.37, 21.19], [-1.32, 0.46, 31.8], [-7.94, 1.4, 29.76], [-1.32, 0.46, 27.57], [-7.94, 1.39, 25.41], [-1.31, 0.48, 23.18], [-0.01, 1.51, 21.01]], "relaxed_positions_A": [[-3.97, 2.81, 6.6], [-3.97, 5.62, 6.69], [-1.99, 4.19, 7.81], [-1.99, 1.43, 7.81], [-3.98, 0.0, 9.33], [-3.97, 2.81, 9.28], [-1.99, 1.41, 10.71], [-1.99, 4.21, 10.71], [-3.97, 2.81, 12.1], [-3.97, 0.0, 12.1], [-1.99, 4.21, 13.51], [-1.99, 1.4, 13.51], [-3.97, 5.62, 14.91], [-3.97, 2.81, 14.92], [-2.01, 1.41, 16.31], [-2.0, 4.2, 16.3], [-3.97, 2.81, 17.8], [-3.97, 5.62, 17.74], [-1.91, 4.08, 19.05], [-1.92, 1.2, 19.08], [-0.0, 2.81, 6.6], [-7.94, 5.62, 6.69], [-5.96, 4.19, 7.81], [-5.96, 1.43, 7.81], [-0.0, 0.0, 9.33], [-7.95, 2.81, 9.28], [-5.96, 1.41, 10.71], [-5.96, 4.21, 10.71], [0.0, 2.81, 12.1], [0.0, 0.0, 12.1], [-5.96, 4.21, 13.51], [-5.96, 1.4, 13.51], [-7.95, 5.62, 14.89], [-7.95, 2.81, 14.89], [-5.94, 1.42, 16.3], [-5.93, 4.21, 16.31], [0.0, 2.81, 17.66], [-7.95, 5.62, 17.61], [-6.03, 4.41, 19.08], [-6.04, 1.54, 19.05], [-3.97, 1.4, 31.82], [-2.65, 2.34, 29.78], [-3.97, 1.4, 27.58], [-2.63, 2.32, 25.42], [-3.98, 1.4, 23.32], [-2.72, 2.47, 21.15], [-6.62, 2.34, 31.82], [-5.29, 3.27, 29.78], [-6.62, 2.34, 27.58], [-5.31, 3.29, 25.42], [-6.62, 2.31, 23.23], [-5.22, 3.14, 21.15], [-1.32, 3.27, 31.82], [-7.94, 4.21, 29.78], [-1.32, 3.27, 27.58], [-0.0, 4.21, 25.41], [-1.33, 3.3, 23.23], [-7.94, 4.07, 21.04], [-3.97, 4.21, 31.82], [-2.65, 5.15, 29.78], [-3.97, 4.21, 27.58], [-2.64, 5.14, 25.43], [-3.97, 4.21, 23.32], [-2.69, 5.26, 21.19], [-6.62, 5.15, 31.82], [-5.29, 0.46, 29.78], [-6.62, 5.15, 27.58], [-5.3, 0.47, 25.43], [-6.62, 5.13, 23.2], [-5.25, 0.35, 21.19], [-1.32, 0.46, 31.82], [-7.94, 1.4, 29.78], [-1.32, 0.46, 27.58], [-7.94, 1.4, 25.41], [-1.32, 0.48, 23.2], [-0.01, 1.54, 21.04]], "largest_force_eV_per_A": 0.073}, "run_times": ["structure search with the learned potential PET-MAD and D3 (76 atoms): 117 s on 16 vCPUs (AMD EPYC).", "r²SCAN+rVV10 relaxation of a slab in our DFT code, 3 runs (36 to 76 atoms): 25 to 155 s each on 16 vCPUs (AMD EPYC, Intel Xeon).", "r²SCAN+rVV10 single point of a slab in our DFT code, 3 runs (36 to 76 atoms): 17 to 204 s each on 16 vCPUs (AMD EPYC)."]}